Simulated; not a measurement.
{"formula": "La2RhGa12", "space_group": "P4/nbm", "property": "Bader charges", "method": {"name": "r²SCAN, with Bader's analysis of the density", "program": "our DFT code", "known_error": "In our tests on over 100 crystals, our DFT code's and VASP's mean charges of an element differed by 0.01 e in the median, and by about 0.3 e at most, in perchlorates, where our DFT code's match a calculation with all the electrons."}, "notes": ["Sites are numbered by element in the order of the structure's list, and are given only where an element's atoms differ by 0.05 e or more.", "A Bader charge is not an oxidation state: in a salt it's usually smaller, and in an alloy it also counts how the atoms share the space.", "Our own script averages the atoms' charges, and gives any maximum of the density on a bond between two like atoms of a non-metal or metalloid to those atoms.", "Electrons between the atoms, as in an electride, count as an atom's unless the density has a maximum there."], "structure": {"origin_choice": 2, "cell": {"a": 6.096, "c": 15.699}, "sites": [["La", "4h", 0.75, 0.25, 0.2432], ["Rh", "2c", 0.75, 0.25, 0], ["Ga", "4g", 0.25, 0.25, 0.1829], ["Ga", "4g", 0.25, 0.25, 0.3399], ["Ga", "8m", -0.0002, 0.0002, 0.0851], ["Ga", "8m", 0.0502, 0.9498, 0.4263]], "relaxed_in": "r²SCAN", "starting_structure": "a calculated one from the Alexandria database"}, "values": {"mean_charges_e": {"La": 1.42, "Rh": -1.07, "Ga": -0.15}, "charges_of_unlike_sites_e": {"Ga1": -0.6, "Ga2": -0.44, "Ga3": 0.15, "Ga4": -0.08}, "mean_basin_volumes_Å3": {"La": 22.8, "Rh": 20.0, "Ga": 18.8}}, "ground_state": {"method": "r²SCAN", "program": "our DFT code", "energy_above_hull_meV_per_atom": 3, "magnetic_order": "none"}, "run_times": {"this_property": ["Our DFT code, r²SCAN single point with Bader charges (30 atoms, 144 k-points): 38 s on 16 vCPUs (Intel Xeon)."]}}